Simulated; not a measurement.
{"formula": "La2CuZn2", "space_group": "C2/m", "property": "plasma frequency and Fermi velocity", "method": {"name": "r²SCAN", "program": "The DFT code and BoltzTraP2 26.3.1", "known_error": "In our tests on 28 metals, its plasma frequencies missed the measured ones by 13% in the median and were mostly too high, most of all in the magnets Fe and FeSn, at 1.7 and 2.6 times the measured."}, "notes": ["BoltzTraP2 interpolated the bands from 1876 irreducible k-points. The sums over the Fermi surface are at 300 K, without spin–orbit coupling. The plasma frequency is Drude's, unscreened. All electrons are taken to have one mean free path λ, which isn't calculated. Correlations that make electrons heavier are left out."], "structure": {"cell": {"a": 10.121, "b": 4.656, "c": 11.032, "beta": 116.94}, "sites": [["La", "4i", 0.0172, 0, 0.3377], ["La", "4i", 0.2113, 0, 0.1127], ["Cu", "4i", 0.2735, 0, 0.6482], ["Zn", "4i", 0.3525, 0, 0.4413], ["Zn", "4i", 0.4876, 0, 0.8825]], "relaxed_in": "r²SCAN", "starting_structure": "a calculated one from the Alexandria database"}, "values": {"plasma_frequency_eV": 2.8, "rms_fermi_velocity_1e5_m_per_s": 3.09, "resistivity_times_mean_free_path_1e-16_ohm_m2": 20.6, "lowest_plasma_frequency_eV": 2.48, "highest_plasma_frequency_eV": 3.01, "resistivity_times_mean_free_path_along_best_axis_1e-16_ohm_m2": 17.5, "resistivity_times_mean_free_path_along_worst_axis_1e-16_ohm_m2": 26.1}, "ground_state": {"method": "r²SCAN", "program": "dft", "energy_above_hull_meV_per_atom": 18, "magnetic_order": "none"}, "notes_on_the_results": {"notes": ["The plasma frequency is 3.01 eV along b, 2.87 at 13° from a and 2.48 at 13° from the normal to the ab plane, with a root mean square of 2.80. On their own k-mesh, these sums have 0.73 states per eV and atom at the Fermi level.", "The resistivity times λ is 17.5 × 10⁻¹⁶ Ω m² along b, 20.1 at 12° from the normal to the bc plane and 26.1 at 12° from c, with a harmonic mean of 20.6."]}, "run_times": {"this_property": ["r²SCAN single point with band energies, 8 runs (10 atoms, 240 k-points): from 14 s (bands at 112 k-points) to 42 s (bands at 938 k-points) on 16 vCPUs (AMD EPYC), summing to 4.0 min.", "BoltzTraP2, band interpolation and Boltzmann transport, 4 runs (10 atoms, 6 bands): from 3 s (112 irreducible k-points) to 15 s (1,876 irreducible k-points) on 4 vCPUs (AMD EPYC), summing to 26 s.", "Together these used 65 vCPU-minutes."]}}